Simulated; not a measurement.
{"formula": "TiRuGa", "space_group": "I4mm", "property": "relaxed structure and formation energy", "method": {"name": "r²SCAN", "program": "dft", "known_error": "On alloys and other crystals with few anions or none in our tests, it missed measured formation enthalpies by 0.05 eV per atom and volumes by 1.5% on average. Its competing phases and elements may have used any of our builds. Put on one zero, their energies agreed within 0.13 meV per atom in nine of ten, but about one magnetic run in fifty ended in another state."}, "notes": ["A learned potential took the relaxation's first steps, and DFT finished it. No distortion of lower symmetry was looked for, except any that an order of spins or orbitals brings, so the crystal may be unstable against one.", "The hull is built from a list of measured and predicted phases of these elements, in the same method. Most of those were relaxed by a learned potential and then loosely by DFT, which in a few left the potential's cell as it was.", "In our tests the cohesive energies of 22 transition metals missed by 0.4 eV per atom on average, and a compound carries its elements' errors in proportion.", "The states at the Fermi level are averaged over about 0.1 eV.", "The formation energy is relative to ω-Ti (lower in r²SCAN than its usual form), hcp Ru and α-Ga.", "Our list of phases has no other structure of this formula, so none was compared.", "r²SCAN can give a metal moments that are too large, or that the real one lacks, and can choose the wrong order."], "caution": "Some of these results are doubtful; see the notes after them.", "values": {"formation_energy_eV_per_atom": -0.588, "energy_above_hull_meV_per_atom": 75, "cohesive_energy_eV_per_atom": 5.19, "band_gap_eV": 0.0, "states_at_fermi_level_per_eV_per_atom": 0.33, "unenhanced_sommerfeld_coefficient_mJ_per_K2_per_mol_of_atoms": 0.79, "density_g_per_cm3": 8.31, "volume_Å3_per_atom": 14.56, "magnetic_order": "antiferromagnetic", "kind_of_order_is_decided_in_this_method": false, "net_moment_μB_per_formula_unit": 0.0, "dimensions_of_bonding": 3, "is_polar": true, "nearest_neighbours_Å": {"Ti–Ru": 2.63, "Ru–Ga": 2.66}, "neighbours": {"Ti": "5 Ru (4 at 2.63 and 1 at 2.97 Å), 5 Ga (4 at 2.72 and 1 at 2.80 Å) and 4 Ti at 3.17 Å", "Ru": "5 Ti (4 at 2.63 and 1 at 2.97 Å), 5 Ga (4 at 2.66 and 1 at 2.92 Å) and 4 Ru at 3.17 Å", "Ga": "5 Ru (4 at 2.66 and 1 at 2.92 Å), 5 Ti (4 at 2.72 and 1 at 2.80 Å) and 4 Ga at 3.17 Å"}, "lowest_mixture_of_other_formulas": [{"formula": "Ti2Ru3Ga", "space_group": "P-3m1", "share_of_atoms": 0.667, "formation_energy_eV_per_atom": -0.754, "structure_is_by_analogy": true}, {"formula": "TiGa2", "space_group": "I4_1/amd", "share_of_atoms": 0.333, "formation_energy_eV_per_atom": -0.483, "structure_is_from": "the Materials Project"}], "energy_above_that_mixture_meV_per_atom": 75}, "structure": {"cell": {"a": 3.171, "c": 8.688}, "sites": [["Ti", "2a", 0, 0, 0], ["Ru", "2a", 0, 0, 0.3421], ["Ga", "2a", 0, 0, 0.6782]], "relaxed_in": "r²SCAN", "before_relaxation": {"source": "a calculated one from the Alexandria database", "space_group": "I4mm", "cell": {"a": 3.187, "c": 8.77}, "sites": [["Ti", "2a", 0, 0, 0], ["Ru", "2a", 0, 0, 0.3445], ["Ga", "2a", 0, 0, 0.678]]}}, "notes_on_the_results": {"notes": ["The magnetic order is undecided, since the lowest states are too close to rank with confidence."]}, "run_times": {"relaxation_and_ground_state": ["The learned potential PET-MAD, first guess at the structure, which DFT may not use (3 atoms): 12 s on 4 vCPUs (AMD EPYC).", "r²SCAN single point, 12 runs: from 11 s (3 atoms, 800 k-points, light settings) to 43 s (6 atoms, 400 k-points, spin-polarised, light settings) on 4 vCPUs (Intel Xeon), summing to 4.6 min.", "r²SCAN single point, 3 runs (spin-polarised): from 12 s (6 atoms, 2,700 k-points) to 19 s (12 atoms, 256 k-points, light settings) on 16 vCPUs, summing to 44 s.", "r²SCAN relaxation (3 atoms, 864 k-points, spin-polarised, 6 steps): 29 s on 4 vCPUs (Intel Xeon).", "r²SCAN relaxation, 2 runs (spin-polarised, 5 steps): 24 s (3 atoms, 5,400 k-points) and 39 s (6 atoms, 2,700 k-points) on 16 vCPUs (Intel Xeon).", "r²SCAN single point with band energies (6 atoms, 2,700 k-points, bands at 234 k-points, spin-polarised): 13 s on 16 vCPUs (AMD EPYC).", "Together these used 53 vCPU-minutes."]}}